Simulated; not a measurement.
{"formula": "CaTe", "space_group": "Fm-3m", "property": "the elastic constants, and the bulk, shear and Young's moduli", "method": {"name": "small strains, starting from the crystal as relaxed in r²SCAN", "program": "our DFT code", "run_in": "r²SCAN", "as_run": ["Our DFT code strained the relaxed crystal, in r²SCAN."], "in_general": "The cell is strained slightly along each independent direction, its atoms are relaxed, and the elastic constants are read from the stresses, in the ground state's own method and magnetic order. The moduli are Hill's means for a dense polycrystal at 0 K. They say how a perfect crystal gives at first, and nothing of when it yields or breaks. Our DFT code, VASP or ABINIT gives the forces and stresses, and our own scripts fit the constants to them. Outside our DFT code they also relax the atoms, and they correct VASP's stress for its cutoff."}, "notes": ["Our DFT code strained the relaxed crystal, in r²SCAN."], "values": {"bulk_modulus_in_GPa": 40, "shear_modulus_in_GPa": 26, "Young's_modulus_in_GPa": 65}, "structure": {"cell": {"a": 6.381}, "sites": [["Ca", "4a", 0, 0, 0], ["Te", "4b", 0.5, 0.5, 0.5]], "relaxed_in": "r²SCAN", "starting_structure": "a measured one from the Crystallography Open Database"}, "notes_on_the_results": {"notes": ["Elastic constants in GPa (atoms relaxed under strains of about 1%): C₁₁ = 90.4, C₁₂ = 14.9, C₄₄ = 20.8.", "A polycrystal, by Hill's mean: bulk modulus 40.0 GPa, shear modulus 26.5 GPa, Young's modulus 65.1 GPa, Poisson's ratio 0.23."]}, "run_times": {"this_calculation": ["Our DFT code, r²SCAN relaxation in a fixed cell for the elastic constants, 2 runs (2 atoms, 7×7×7 k-mesh, 1 step): 3 s each on 4 vCPUs (AMD EPYC)."]}}